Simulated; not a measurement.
{"formula": "Pt2NiSn", "space_group": "P4/mmm", "property": "band gap", "method": {"name": "HSE06, without phonons or spin–orbit coupling", "program": "dft", "known_error": "In our tests HSE06 closed several narrow gaps, of up to 0.3 eV, and an optical one of 0.75 eV. A zero can also be false where the real crystal has a lower symmetry."}, "caution": "The crystal's structure or ground state is in some doubt; see the notes after the results.", "structure": {"cell": {"a": 3.947, "c": 3.898}, "sites": [["Pt", "2e", 0, 0.5, 0.5], ["Ni", "1a", 0, 0, 0], ["Sn", "1c", 0.5, 0.5, 0]], "relaxed_in": "r²SCAN", "starting_structure": "a calculated one from the Open Quantum Materials Database"}, "values": {"band_gap_eV": 0.0, "sizes_of_the_largest_moments_within_atomic_spheres_μB": {"Ni": 0.91}}, "ground_state": {"method": "r²SCAN", "program": "dft", "energy_above_hull_meV_per_atom": 20, "band_gap_eV": 0.0, "band_gap_with_spin_orbit_eV": 0.0, "magnetic_order": "antiferromagnetic"}, "notes_on_the_results": {"notes": ["The remaining notes are on the crystal's structure and ground state.", "Only some starts reach its moments, and DFT often gives such a metal moments that the real one lacks, so this one's may not be real."]}, "run_times": {"this_property": ["HSE06 single point with band energies (8 atoms, 5×5×5 k-mesh, bands at 8 k-points, spin-polarised): 5.1 min on 16 vCPUs (AMD EPYC).", "HSE06 single point (8 atoms, 5×5×5 k-mesh, spin-polarised): 73 s on 16 vCPUs (AMD EPYC).", "Together these used 1.7 vCPU-hours."]}}